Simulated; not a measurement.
{"formula": "ZnGa2O4", "space_group": "Fd-3m", "property": "point defect", "of": {"defect": "interstitial O"}, "method": {"name": "r²SCAN supercell at one k-point, searched from several starting structures in PBEsol, relaxed in VASP, given its energies by single points in our DFT code, corrected for its size, and set against HSE06's band edges", "program": "VASP 6.6.1 for the supercells' structures, with our DFT code for their energies, our DFT code for the band edges and the permittivity, and pydefect 0.10.1 for the correction", "known_error": "This sort of defect wasn't checked systematically, but donors' levels deeper than 0.1 eV were 0.4 eV from measured ones on average, and anion vacancies' 0.6 eV; formation energies were 0.5 eV off for Schottky and Frenkel pairs, nearly all in halides, and a like calculation of neutral oxygen vacancies was 0.8 eV off. All those tests but the oxygen vacancies' had VASP's energies for the supercells, and not our DFT code's. The cells weren't relaxed again in our DFT code, which would usually change the energies only slightly. A capture's relaxation and emission peak are more sensitive to that."}, "notes": ["O₂ is taken as no richer than at 1000 K and 1 bar, and all else is at 0 K.", "The remaining notes are on the crystal's structure and ground state.", "The gap in r²SCAN is typically 20 to 30% too narrow, by our tests."], "caution": "Some of these results are doubtful; see the notes after them.", "values": {"host_band_gap_eV": 4.4, "stable_charges": null, "transition_levels": [{"charges": "+3/+2", "above_valence_band_eV": null, "below_conduction_band_eV": null}, {"charges": "+2/+1", "above_valence_band_eV": null, "below_conduction_band_eV": null}, {"charges": "+1/0", "above_valence_band_eV": 1.39, "below_conduction_band_eV": 3.0}, {"charges": "0/-1", "above_valence_band_eV": 4.03, "below_conduction_band_eV": 0.37}, {"charges": "-1/-2", "above_valence_band_eV": 4.29, "below_conduction_band_eV": 0.11}], "formation_energy_with_fermi_level_at_valence_band_top_eV": {"+3": 1.83, "+2": null, "+1": 2.12, "0": 3.51, "-1": 7.55, "-2": 11.84}, "formation_energy_with_fermi_level_in_mid_gap_eV": 3.51, "growth_for_these_energies": {"favours_the_defect": "most", "chemical_potentials_from_elements_at_0_K_eV": {"O": -1.1}, "in_equilibrium_with": ["O₂ gas at 1000 K and 1 bar"]}, "opposite_growth": {"chemical_potentials_from_elements_at_0_K_eV": {"O": -3.5}, "in_equilibrium_with": ["elemental Zn", "solid GaO from our own calculations"], "adds_to_formation_energy_eV": 2.4}, "unpaired_electrons": {"+3": 1, "+2": 0, "+1": 1, "0": 0, "-1": 1, "-2": 0}, "capture_of_a_carrier": {"charge_before": 1, "captures": "electron", "zero_phonon_line_eV": 3.01, "relaxation_energy_eV": 1.16, "mean_phonon_energy_meV": 86, "huang_rhys_factor": 13.4, "classical_barrier_to_nonradiative_capture_eV": 0.74, "emission_peak_if_radiative_eV": 1.85, "emission_width_at_300_K_eV": 0.77}}, "structure": {"origin_choice": 2, "cell": {"a": 8.328}, "sites": [["Zn", "8a", 0.125, 0.125, 0.125], ["Ga", "16d", 0.5, 0.5, 0.5], ["O", "32e", 0.2616, 0.2616, 0.2616]], "relaxed_in": "r²SCAN", "starting_structure": "a calculated one from the Materials Project"}, "ground_state": {"method": "r²SCAN", "program": "our DFT code", "energy_above_hull_meV_per_atom": 0, "magnetic_order": "none"}, "notes_on_the_results": {"notes": ["Charges from +4 to −2 were calculated, in a supercell of 84 atoms whose images lie 10.2 Å apart. There, at one mean-value k-point, away from Γ, VASP relaxed 25 defect structures with PBEsol, and then, with r²SCAN, the best at each charge that the defect held. A relaxation stops, often at its first step in the second functional, once it is predicted to gain under 4 meV more in the first or 8 meV in the second, and that gain is counted. One that runs out of steps may have up to 50 meV left. The size correction (after Kumagai and Oba) uses a static permittivity of 10.5.", "Aligned by the mean electrostatic potential, HSE06's valence-band top lies 0.85 eV below r²SCAN's, and its conduction-band bottom 0.32 eV above r²SCAN's, whose gap is 3.23 eV with the supercell's settings. Unless it is said below, a deep level stays put while those edges move, so its depth changes by that edge's shift.", "The formation energies and levels are from single points in our DFT code with r²SCAN, at the same k-point, on the structures that VASP relaxed: the perfect cell's and the defect's at charges of +4, +3, +2, +1, 0, −1 and −2. The elements' energies are our DFT code's too, as the chemical potentials are. The structures, the spins, the orbitals that decide which states count and the relaxation that follows a capture are VASP's. So are r²SCAN's own gap and band edges above.", "At a charge of −2, it has 2 Zn at 1.89 to 1.97 Å, 2 Ga at 1.96 to 1.99 Å and 3 O at 2.15 to 2.30 Å. At a charge of −1, with one unpaired electron and 80% of the atoms' spin on two O, it has 1 Ga at 1.85 Å, 2 Zn at 2.00 to 2.16 Å and 2 O at 2.05 to 2.18 Å, and one O atom has moved 0.9 Å away from it. At a charge of 0, it has 1 O at 1.46 Å, and one O atom has moved 0.7 Å away from it. At a charge of +1, with one unpaired electron and 74% of the atoms' spin on two O, it has 1 O at 1.35 Å, and one O atom has moved 0.7 Å away from it. At a charge of +3, with one unpaired electron and 32% of the atoms' spin on one O, it has 2 O at 1.41 Å.", "At a charge of +2 it or the atoms near it can rearrange, but the best such structure that was found misses being stable by 0.30 eV where it comes nearest: it has 1 O at 1.33 Å, and one Zn atom has moved 0.9 Å away from it.", "From its element at 0 K, whatever else that would form, it costs 1.10 eV less.", "At a charge of +1 the defect can capture an electron from the conduction-band bottom, which frees 3.01 eV. The atoms then move, by 1.9 amu^½ Å in mass-weighted distance, and give 1.16 eV to phonons, so the emission peaks at 1.85 eV. Of that relaxation, 0.34 eV is the correction for the cell's size, mostly for the ions' polarisation beyond it. The motion and its forces are only those within the cell. By the forces that set off that motion, the phonons' mean energy is 86 meV, and so the Huang–Rhys factor is 13. That makes the band 0.74 eV wide at half its height in the cold, and 0.77 eV at 300 K. The two states' parabolas cross 0.74 eV up, which is the classical barrier to capture without light. Any error in HSE06's gap passes into these energies. Stiff modes rule the phonons' mean energy, so the Huang–Rhys factor is a lower bound. In our tests in GaN, this method's emission peaks were 0.15 to 0.9 eV too low.", "That near the conduction-band bottom, and at so high a charge, (−1/−2) may not lie in the gap at all, given the error of the correction for the cell's size.", "The closed shell at a charge of +2 came out unstable beside a stable open one, from whose structure it wasn't started. So a lower form or spin of it may have been missed, and its energy and levels aren't settled.", "These numbers aren't settled, and are only for information. The charges that came out stable are +3, +1, 0, −1 and −2. With the Fermi level at the valence-band top, the formation energy came out at 2.27 eV at a charge of +2. Counted from the valence-band top, the runs put the level (+3/+1) at 0.15 eV.", "With the Fermi level at the valence-band top, the formation energy is 3.57 eV at a charge of +4. By these runs that charge is never stable, and in a larger cell the defect may not keep it.", "The size correction reaches 1.7 eV, so the energy at a charge of +3 is less sure. The level (−1/−2) lies inside r²SCAN's own conduction band, and would leave the gap if it moved with that edge to HSE06's. Each charge's spin was chosen in PBEsol, at a k-point that splits degenerate levels, so a higher one may be the true one. Only its likeliest places were calculated, so a lower one may have been missed. Only the nearest neighbours are listed, so longer bonds may be left out. HSE06 often makes so wide a gap too narrow, by a few tenths of an eV or, in the widest, by over 2 eV, so levels may lie further from one edge or both than is given, and one just inside the true gap may be missed. The edges' error also passes into the formation energies of charged states, and of those with a shallow or localised carrier.", "The remaining notes are on the crystal's structure and ground state.", "Learned potentials relaxed some other structures of this formula and put them higher, and DFT didn't calculate them, so one may still be lower."]}, "run_times": {"this_property": ["Our DFT code, r²SCAN single point, 9 runs: from 5 s (14 atoms, 4×4×4 k-mesh) to 2.9 min (85 atoms, 1 k-point, spin-polarised, charged cell) on 4 vCPUs (Intel Xeon), summing to 15 min.", "Our DFT code, HSE06 single point with band energies (14 atoms, 4×4×4 k-mesh, bands at 1 k-point): 22 s on 16 vCPUs (AMD EPYC).", "Our DFT code, r²SCAN single point with band energies (14 atoms, 5×5×5 k-mesh, bands at 4 k-points): 6 s on 4 vCPUs (AMD EPYC).", "Our DFT code, r²SCAN DFPT Γ-point phonons, permittivity and Born charges with their ground state (14 atoms, 4×4×4 k-mesh, 4×4×4 k-mesh for the density and further k-points of its own for the field's response): 13 s on 16 vCPUs (AMD EPYC).", "pydefect, finite-size charge corrections, 27 runs: 1 to 3 s each on 4 vCPUs, summing to 55 s.", "Its runs, timed or not, include those on the perfect crystal, and any on an element, but not those behind its hull of competing phases."]}}